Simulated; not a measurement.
{"step": "SiCl4* → SiCl3* + Cl*", "covered_by": "CO*, 10 in the cell, or 8.1 a nm²", "face": "tetragonal MoSi₂(112)", "about": "Part of a network of reactions for the thermal atomic layer deposition of MoSi2 on itself. The slab was cut from the crystal at rev-vdW-DF2's lattice (a = 3.215, c = 7.867 Å), and is 8.3 Å thick, with its lowest 57% of atoms held and Si outermost. In rev-vdW-DF2 it had the lowest surface energy of 19 endings of 9 low-index faces that aren't polar, each in its smallest cell, at chemical potentials midway between those of the film's equilibria with its two neighbouring solids. In rev-vdW-DF2's tests of this slab with Cl, CO and an adatom, a finer k-mesh than the energies' moved an energy of adsorption by up to 0.02 eV (1.8%), a wider cell (where the site was the same) by 0.03 eV (2.3%), and more held layers by 0.09 eV (7.4%), where the percentages are of those energies' mean size. Its outer atoms shift off their symmetric places, in patterns that lie within 0.02 eV a cell of one another. The film is taken to be this form of the crystal, though it may grow in another, or be amorphous.", "method": "Plane-wave PAW DFT in our DFT code. rev-vdW-DF2 made the structures and vibrations, from starts that learned potentials proposed, and r²SCAN+rVV10, optB88-vdW and RPBE are single points on those structures. optB88-vdW is close kin to rev-vdW-DF2, so their agreement shows little. RPBE has no dispersion, so it binds large fragments too weakly, to the slab and to each other. A star marks what is adsorbed. Energies are electronic, with no zero-point energy unless they say so. PET-MAD ran with D3 dispersion. The slab is Mo24Si60, with its lowest 48 atoms held, in a cell of 1.24 nm² by 27.5 Å, with a dipole correction. Its k-mesh is 2×2 shifted for structures and 3×3 for energies, which are extrapolated from a Gaussian smearing of 0.2 eV. Each energy had a search for lower electronic states. rev-vdW-DF2's also tested for a magnet, and the other methods have spin only where it found one. In a bond or a structure the slab's atoms are marked (s) and the layer's (l), and z is from the slab's highest atom under the layer alone. Atoms count as bonded within 1.22 times the sum of their covalent radii plus 0.1 Å, and hollows of different stacking aren't told apart. Wavenumbers are with the slab held still, so by the reduced mass the stretch of a bond to one of its atoms is too low, by up to about half where that atom is much the lighter. The layer is held still too, so the stretch of a heavy atom's bond to one of its light atoms can be several times too low. The layer's copies are spectators, and whatever the equation names is added to them. Every structure has that same count, which stay whole on the slab but are arranged anew, and its energy is taken against the layer alone, as its own search arranged it, which needn't be the lowest way. What is added can squeeze the spectators into the rest of a small cell, which can cost more than on a wide face at this coverage. Only a metal atom that is added, bare or in a complex, may bond to spectators, and not if one of its ligands is their like. Any other bond to one counts as another species, and so as another step. Whether such a layer would form, or last at a process's temperature, isn't tested here. Each reactant and product is at its lowest found, in a cell of its own with the whole layer. But SiCl4* was sought by landing the free molecule, so a lower form may lie behind a barrier. A path may pass through such a form, and the values still count from the given one.", "the_layer_alone_in_rev-vdW-DF2": {"copies_by_their_bonds": {"C to 1 Si": 3, "C to 1 Mo": 3, "C to 2 Si": 2, "C to 2 Si; O to 1 Si": 1, "C to 1 Mo and 1 Si": 1}, "it_rebuilds_the_face": "It moves atoms of the slab by up to about 1.6 Å."}, "search": "The learned potential PET-MAD began 36 scans and 80 guesses with the bonds half made, tried tops in 144 further arrangements of the spectators, and refined the lowest. DFT tried 2 of its lowest paths, and a lower one may exist. Moves between sites, of the spectators too, are taken to be faster than the step.", "known_errors": ["Against 15 barriers of small molecules on Ru, Rh, Ir and NiAl, derived from measurements (three are those of functionals that match molecular beams, one of them RPBE), the mean absolute error was 0.41 eV (46% of the mean size) in rev-vdW-DF2, 0.50 (55%) in r²SCAN+rVV10, 0.35 (39%) in optB88-vdW and 0.16 (18%) in RPBE. On average rev-vdW-DF2 put the 7 from the gas 0.56 eV (77%) too low, the 5 splittings on the surface 0.29 eV (31%) too low and the 3 recombinations 0.28 eV (22%) too high. In rev-vdW-DF2, 29 differences between them of over 0.2 eV (0.87 on average) were 58% off, and 86% had the right sign. So rev-vdW-DF2 missed our pass mark (0.2 eV and 25%, with differences under 50% off and 85% right in sign). RPBE met it. Trends between faces are barely tested. No measured case had a halogen, a precursor or a large ligand, or was on Mo or a silicide.", "That check is of clean faces. Among spectators only two values were checked, water's binding among O on Ru and CO's barrier to burning among O on Rh (with 0.44 of a layer, against the measured 0.5), and the mean absolute error was 0.18 eV (20% of the mean size) in rev-vdW-DF2, 0.33 (37%) in r²SCAN+rVV10, 0.18 (21%) in optB88-vdW and 0.27 (30%) in RPBE. These are too few for a pass.", "A lower arrangement may exist. A fragment that is no step's reactant has seldom had such a start.", "Of 161 random states and tops on covered faces, a search twice as long from another seed found one lower by over 0.1 eV for 29 (18%), by 1.12 eV at most, and only a higher one for 25. It found one for 1 of the 2 that had none.", "In 14 random cases with no spin in the narrower cells, VASP's r²SCAN+rVV10 gave the saddles' heights over their two ends within 0.008 eV of this program's on average (1.0% of their mean size), and 0.04 eV at worst."], "outcome": "The top is a saddle that was converged on DFT's forces, with a negative curvature along its mode. DFT relaxations from its two sides gave the structures before and after it. Those could stop at 0.05 eV/Å, so either may be a shelf and no true minimum.", "top_above_the_free_molecule_eV": {"covered": {"r²SCAN+rVV10": 0.02, "optB88-vdW": -0.17, "RPBE": 1.52, "signs": "differ, but only by RPBE's"}, "clean": {"r²SCAN+rVV10": 0.53, "optB88-vdW": 0.36, "RPBE": 1.36}}, "rise_of_the_top_from_the_clean_face_eV": {"r²SCAN+rVV10": -0.51, "optB88-vdW": -0.52, "RPBE": 0.16, "signs": "differ, but only by RPBE's"}, "in_rev-vdW-DF2": {"apart": {}, "along_the_path": {"before": {"eV_against_the_top_on_the_structures_mesh": -0.53, "parting_Cl1–Si2_Å": 2.03, "bonded": "no bond to the slab"}, "top": {"eV_against_the_top_on_the_structures_mesh": 0.0, "parting_Cl1–Si2_Å": 2.13, "bonded": "no bond to the slab"}, "after": {"eV_against_the_top_on_the_structures_mesh": -1.68, "parting_Cl1–Si2_Å": 3.38, "bonded": "Cl to 1 Si; Si to 1 Si"}}, "at_the_top": {"bonds_to_the_slab_Å": "none, and the nearest contact is 2.86 Å", "own_bonds_Å": {"Cl1–Si2": 2.13, "Si2–Cl3": 2.05, "Si2–Cl4": 2.07, "Si2–Cl5": 2.07}, "bader_charge_e": -0.1, "bader_charges_e": {"Cl1": -0.67, "Si2": 2.67, "Cl3": -0.69, "Cl4": -0.7, "Cl5": -0.71}, "work_function_eV": {"the_layer_alone": 5.34, "with_it": 5.79}, "wavenumbers_cm-1": "120i 31 32 55 66 89 129 144 155 206 223 335 478 510 562", "to_the_nearest_spectators_Å": ["Cl1–O(l) 3.07", "Cl3–O(l) 3.14", "Cl5–O(l) 3.22"], "structure_Å": "Cl1 0.00 0.00 2.16; Si2 -0.38 -1.86 3.12; Cl3 -2.32 -2.13 3.74; Cl4 0.60 -1.40 4.88; Cl5 0.61 -3.61 2.60; O(l) 2.00 2.23 1.49; O(l) -4.05 -1.06 1.36; O(l) 2.09 -6.11 1.22"}}, "notes": ["In rev-vdW-DF2 the reactant's state has a rearranged layer and slab, which by themselves lie 0.65 eV below those against which the top is taken. The path wasn't joined to it, so no energy or rate is taken from that state."], "notes_on_the_results": {"doubts": ["The top, with the layer, moves an atom of the slab by about 1.79 Å, so it doesn't simply lie on the face as that was cut."]}, "run_times": ["a search for a fragment's layers with the learned potential PET-MAD (128 atoms): 5,764 s on 16 vCPUs (AMD EPYC).", "anneals by molecular dynamics, and relaxations with a learned potential, and not DFT (104 atoms): 109 s on one shared H100.", "relaxations with a learned potential, and not DFT (104 atoms): 1 s on one shared H100.", "rev-vdW-DF2 relaxation of a slab in our DFT code, 5 runs (104 atoms): 157 to 288 s each on 16 vCPUs (AMD EPYC).", "rev-vdW-DF2 single point on a slab in our DFT code, with a search for lower electronic states, 4 runs (104 to 109 atoms): 25 to 525 s each on 16 vCPUs (AMD EPYC, Intel Xeon).", "a search for a fragment's poses with the learned potential PET-MAD (89 atoms): 481 s on 16 vCPUs (AMD EPYC).", "a search for a step's saddles with the learned potential PET-MAD, 2 runs (89 to 109 atoms): 1,391 to 4,267 s each on 16 vCPUs (AMD EPYC).", "a search for a fragment's poses among spectators with the learned potential PET-MAD (109 atoms): 1,001 s on 16 vCPUs (AMD EPYC).", "rev-vdW-DF2 search for a saddle and its ends in our DFT code, with the learned potential PET-MAD choosing the steps (109 atoms): 1,292 s on 16 vCPUs (AMD EPYC).", "r²SCAN+rVV10 single point on a slab in our DFT code, with a search for lower electronic states, 2 runs (104 to 109 atoms): 122 to 132 s each on 16 vCPUs (AMD EPYC).", "optB88-vdW single point on a slab in our DFT code, with a search for lower electronic states, 2 runs (104 to 109 atoms): 73 to 76 s each on 16 vCPUs (Intel Xeon).", "RPBE single point on a slab in our DFT code, with a search for lower electronic states, 2 runs (104 to 109 atoms): 40 to 73 s each on 16 vCPUs (AMD EPYC, Intel Xeon).", "rev-vdW-DF2 force constants of an adsorbate by finite differences in our DFT code (109 atoms): 459 s on 16 vCPUs (AMD EPYC)."]}